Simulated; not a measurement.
{"formula": "Ni8GaSi2", "space_group": "C2/m", "property": "orbital make-up of the electronic states", "method": {"name": "r²SCAN, with Löwdin's projections of the states", "program": "our DFT code", "known_error": "In our tests on 61 crystals, our DFT code and VASP agreed within 0.05 eV on a centre and 1 point on a share nine times in ten, but another choice of orbitals often changes a share by 10 to 60% of itself, and typically moves a centre by 0.1 eV, or by 0.3 for an early metal's d and 0.7 for a metal's p."}, "notes": ["Our DFT code projects the states on free atoms' orbitals, made orthogonal by Löwdin's method, and our own script averages over energy, so counts and shares are approximate.", "A shell's centre is the mean energy of the middle 80% of its filled states, over all its element's atoms, and its marks are the means around their 10% and 90% points. Its count includes its share of the bonds, so a formally empty shell has one too.", "Energies are from the Fermi level, and states are counted down to −12 eV, or −17 for Ga 4s, Ga 4p and Si 3p. A shell may have gaps between its marks, so its centre is a mean and needn't be a level. Weight in a distant band can pull a mark far out, and the centre too.", "Densities of states are of both spins, and are converged to about 5%, except beside narrow peaks and in dips. Those at the Fermi level are averaged over about 0.1 eV, so beside a steep edge they take in its tail.", "The rest of the states lies in shells that aren't named, such as most elements' outer s, or in no orbital, as between the atoms. Most metals' empty p shells aren't projected on, so their neighbours' counts and shares take in part of that weight."], "values": {"filled_shells": {"Ni 3d": {"electrons_per_atom": 8.9, "centre_eV": -2.06, "lower_mark_eV": -4.1, "upper_mark_eV": -0.6}, "Ga 4s": {"electrons_per_atom": 1.3, "centre_eV": -7.73, "lower_mark_eV": -9.5, "upper_mark_eV": -3.9}, "Ga 4p": {"electrons_per_atom": 2.6, "centre_eV": -4.13, "lower_mark_eV": -7.3, "upper_mark_eV": -1.6}, "Si 3p": {"electrons_per_atom": 3.1, "centre_eV": -5.02, "lower_mark_eV": -7.8, "upper_mark_eV": -2.0}}, "states_at_the_fermi_level_per_eV_per_atom": 0.64, "mean_states_per_eV_per_atom_in_ranges_from_the_fermi_level": {"−1.5 to 0 eV": 1.7, "−0.3 to 0 eV": 0.77, "0 to 0.3 eV": 0.6, "0 to 1.5 eV": 0.39}, "shares_at_the_fermi_level_percent": {"Ni 3d": 78, "Si 3p": 8, "Ga 4p": 3, "Ga 4s": 1, "the rest": 10}, "states_at_the_fermi_level_per_eV_per_atom_of_its_element": {"Ni 3d": 0.68, "Ga 4s": 0.071, "Ga 4p": 0.23, "Si 3p": 0.27}}, "structure": {"cell": {"a": 12.409, "b": 3.615, "c": 5.645, "beta": 109.72}, "sites": [["Ni", "4i", 0.1005, 0, 0.4679], ["Ni", "4i", 0.1773, 0, 0.9258], ["Ni", "4i", 0.3406, 0, 0.7706], ["Ni", "4i", 0.4627, 0, 0.2697], ["Ga", "2a", 0, 0, 0], ["Si", "4i", 0.2895, 0, 0.333]], "relaxed_in": "r²SCAN", "starting_structure": "a calculated one from the Alexandria database"}, "ground_state": {"method": "r²SCAN", "program": "our DFT code", "energy_above_hull_meV_per_atom": 58, "magnetic_order": "none"}, "notes_on_the_results": {"notes": ["Within 1.5 eV of the Fermi level the density of states, per eV and atom and averaged over about 0.1 eV, is highest (2.55) at −1.30 eV. Within 1.5 eV of the Fermi level it is lowest (0.26) at +1.20 eV."]}, "run_times": {"this_property": ["Our DFT code, r²SCAN single point with density of states (11 atoms, 700 k-points, 4,693-point k-mesh for the density of states): 84 s on 16 vCPUs (AMD EPYC)."]}}